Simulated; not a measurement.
{"formula": "Y4UAs5", "space_group": "I4/m", "property": "orbital make-up of the electronic states", "method": {"name": "r²SCAN, with Löwdin's projections of the states", "program": "our DFT code", "known_error": "In our tests on 61 crystals, our DFT code and VASP agreed within 0.05 eV on a centre and 1 point on a share nine times in ten, but another choice of orbitals often changes a share by 10 to 60% of itself, and typically moves a centre by 0.1 eV, or by 0.3 for an early metal's d and 0.7 for a metal's p."}, "notes": ["Our DFT code projects the states on free atoms' orbitals, made orthogonal by Löwdin's method, and our own script averages over energy, so counts and shares are approximate.", "A shell's centre is the mean energy of the middle 80% of its filled states, over all its element's atoms, and its marks are the means around their 10% and 90% points. Its count includes its share of the bonds, so a formally empty shell has one too.", "Energies are from the Fermi level, and states are counted down to −12 eV, or −17 for Y 4d, U 6d, As 4s and As 4p. A shell may have gaps between its marks, so its centre is a mean and needn't be a level. Weight in a distant band can pull a mark far out, and the centre too.", "In reality the 5f states of U are much changed by spin–orbit coupling and by correlation, which are left out, so their figures are only a rough guide.", "Densities of states are of both spins, and are converged to about 5%, except beside narrow peaks and in dips. Those at the Fermi level are averaged over about 0.1 eV, so beside a steep edge they take in its tail.", "The rest of the states lies in shells that aren't named, such as most elements' outer s, or in no orbital, as between the atoms. Most metals' empty p shells aren't projected on, so their neighbours' counts and shares take in part of that weight.", "The d shells of Y and U are wide enough to take in part of the neighbours' states, so their weight in the filled states and at the Fermi level can be too high.", "The remaining notes are on the crystal's structure and ground state.", "A partly filled 5f shell has several states in r²SCAN, and a calculation can end in one that is up to 0.1 eV per atom above the lowest, with another gap and another ranking of the magnetic orders. In our tests, r²SCAN's volumes for metals with moments on uranium ran from 4% too small to 7% too large.", "DFT can miss strong correlation in the 5f bands of uranium, so the real states at the Fermi level may be quite different.", "r²SCAN can give a metal moments that are too large, or that the real one lacks, and can choose the wrong order."], "caution": "The crystal's structure or ground state is in some doubt; see the notes after the results.", "values": {"filled_shells": {"Y 4d": {"electrons_per_atom": 1.9, "centre_eV": null, "lower_mark_eV": null, "upper_mark_eV": -1.2}, "U 6d": {"electrons_per_atom": 2.5, "centre_eV": null, "lower_mark_eV": null, "upper_mark_eV": -1.5}, "U 5f": {"electrons_per_atom": 2.9, "centre_eV": -0.73, "lower_mark_eV": -2.3, "upper_mark_eV": -0.2}, "As 4s": {"electrons_per_atom": 1.5, "centre_eV": -10.73, "lower_mark_eV": -11.2, "upper_mark_eV": -10.1}, "As 4p": {"electrons_per_atom": 3.9, "centre_eV": -2.71, "lower_mark_eV": -4.0, "upper_mark_eV": -1.7}}, "states_at_the_fermi_level_per_eV_per_atom": 0.28, "mean_states_per_eV_per_atom_in_ranges_from_the_fermi_level": {"−1.5 to 0 eV": 0.29, "−0.3 to 0 eV": 0.36, "0 to 0.3 eV": 0.27, "0 to 1.5 eV": 0.56}, "shares_at_the_fermi_level_percent": {"U 5f": 44, "Y 4d": 34, "As 4p": 13, "U 6d": 8, "the rest": 2}, "states_at_the_fermi_level_per_eV_per_atom_of_its_element": {"Y 4d": 0.24, "U 6d": 0.22, "U 5f": 1.23, "As 4s": 0.001, "As 4p": 0.072}}, "structure": {"cell": {"a": 9.227, "c": 5.836}, "sites": [["Y", "8h", 0.1994, 0.3999, 0], ["U", "2a", 0, 0, 0], ["As", "2b", 0, 0, 0.5], ["As", "8h", 0.0992, 0.7007, 0]], "relaxed_in": "r²SCAN", "starting_structure": "a calculated one from the Alexandria database"}, "ground_state": {"method": "r²SCAN", "program": "our DFT code", "energy_above_hull_meV_per_atom": 6, "magnetic_order": "ferromagnetic"}, "notes_on_the_results": {"notes": ["Part of Y 4d lies far down, among the s bands, which pull its lower mark down to −9.0 eV, and can pull its centre too, which comes out at −3.07 eV, so neither is given as a value.", "Part of U 6d lies far down, among the s bands, which pull its lower mark down to −10.7 eV, and can pull its centre too, which comes out at −3.70 eV, so neither is given as a value.", "Within 1.5 eV of the Fermi level the density of states, per eV and atom and averaged over about 0.1 eV, is highest (1.03) at the upper end of that range. Within 1.5 eV of the Fermi level it is lowest (0.054) at −0.85 eV.", "The remaining notes are on the crystal's structure and ground state.", "The ground state's moments on uranium are the spins alone, without the orbital moments that spin–orbit coupling brings. The real moments on uranium, and their order, may be quite different, and in many such metals they vanish.", "Spin–orbit coupling takes the ground state's density of states at the Fermi level from 0.28 to 0.39 per eV per atom."]}, "run_times": {"this_property": ["Our DFT code, r²SCAN single point with density of states (10 atoms, 7×7×7 k-mesh, 13×13×13 k-mesh for the density of states, spin-polarised): 6.1 min on 16 vCPUs (AMD EPYC)."]}}